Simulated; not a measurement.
{"formula": "K7Cu3O8", "space_group": "P-1", "property": "refractive index and optical absorption", "method": {"name": "r²SCAN by independent particles, moved to HSE06's gap, without excitons, local fields, phonons or spin–orbit coupling", "program": "dft"}, "notes": ["The onsets share the error of HSE06's gap. In our one test on a compound with trivalent Cu, Ag or Au, the mixed-valent AgO, HSE06's gap was a few tenths of an eV narrower than the measured one, though it often overstates other metals' gaps between d levels.", "Coordinates of k are in the reciprocal axes of the conventional cell.", "The remaining notes are on the crystal's structure and ground state.", "In our tests on oxides and fluorides of Cu or Ag that is beyond divalent, the gap in r²SCAN was typically 45 to 65% narrower than HSE06's, which may itself be too wide."], "caution": "Some of these results are doubtful; see the notes after them.", "structure": {"cell": {"a": 6.026, "b": 6.721, "c": 8.496, "alpha": 70.73, "beta": 75.71, "gamma": 86.37}, "sites": [["K", "1a", 0, 0, 0], ["K", "2i", 0.2651, 0.4033, 0.1103], ["K", "2i", 0.2573, 0.3644, 0.54], ["K", "2i", 0.3893, 0.8459, 0.2159], ["Cu", "1b", 0, 0, 0.5], ["Cu", "2i", 0.2511, 0.7566, 0.7298], ["O", "2i", 0.0524, 0.9891, 0.704], ["O", "2i", 0.1311, 0.7394, 0.5482], ["O", "2i", 0.3534, 0.8071, 0.8975], ["O", "2i", 0.4033, 0.5119, 0.752]], "relaxed_in": "r²SCAN", "starting_structure": "a calculated one from the Open Quantum Materials Database"}, "values": {"refractive_index_at_long_wavelengths": 1.9, "electronic_permittivity": 3.61, "refractive_index_at_589_nm": 2.05, "refractive_index_at_589_nm_by_polarisation": {"at 44° from a": 1.66, "at 28° from b": 2.02, "at 46° from a": 2.42}, "birefringence_at_long_wavelengths": 0.503, "birefringence_at_589_nm": 0.76, "abbe_number": null, "onset_of_direct_absorption_at_1_per_μm_eV": 2.65, "onset_above_band_gap_eV": 0.03, "onset_of_direct_absorption_at_10_per_μm_eV": 2.69, "direct_absorption_at_589_nm_per_μm": 0, "efficiency_of_an_ideal_solar_cell_0.5_μm_thick_by_direct_absorption_percent": 9.6}, "ground_state": {"method": "r²SCAN", "program": "dft", "energy_above_hull_meV_per_atom": 3, "magnetic_order": "none"}, "notes_on_the_results": {"notes": ["The shift to HSE06's gap, of 1.26 eV, is probably set by d or f levels. It would then be false for the other transitions, and this spectrum far from the real one.", "Every transition is moved up by 1.26 eV, which makes the least direct gap 2.65 eV, as in HSE06. The band gap in HSE06 is 2.62 eV, and without phonons nothing is absorbed between the two.", "The transition across r²SCAN's least direct gap, at the zone-boundary point k = (0.5, 0, 0), is weak: its Kane energy 2|p|²/m is 0.10 eV, as a mean over polarisations. The first transition at that point whose mean Kane energy is 1 eV or more lies 2.06 eV higher. But absorption is strong just above that gap, so the transition across the least direct gap doesn't describe the edge.", "Some polarisation reaches 1 per μm at 2.65 eV, and at 2.91 eV all of them do, a spread of 0.26 eV. The first polarisation lies at 46° from a and the last at 45° from a, 89° apart.", "Up to 10 eV, the mean ε₂, smoothed by 0.1 eV, has 7 peaks, of which the lowest in energy and the most prominent are 2.6 at 3.0 eV, 7.9 at 4.6 eV, 2.8 at 5.4 eV and 2.3 at 7.3 eV.", "The mean index rises by 0.2696 from 656 to 486 nm, for an Abbe number of 3.9, which doesn't count, since the crystal absorbs at or near those wavelengths.", "Sunlight (AM1.5G) offers 4.8 mA/cm² above the band gap of 2.62 eV, of which a film 500 nm thick on a mirror, with no reflection at its front, absorbs 4.5. With only the radiative loss of a perfect absorber with that gap, a film's efficiency would be 9.6%.", "If this gap lies between the filled and the empty d levels of Cu, HSE06 may overstate it, since in pyrite it sets such levels over 1 eV farther apart than GW does (Zhang and Jiang, 2021, Front. Chem. 9, 747972). The onsets would then be too high, and the index too low.", "In hindsight, the test on AgO probably shows no error of HSE06's."], "on_the_method": {"known_error": "In our test on pyrite, in which so large a shift was set by d levels, this method put the edge of absorption over 1 eV too high."}}, "run_times": {"this_property": ["HSE06 single point with band energies (18 atoms, 48 k-points, bands at 5 k-points): 35 s on 32 vCPUs (Intel Xeon).", "r²SCAN single point with independent-particle optics (18 atoms, 60 k-points, 147 bands, k·p interpolation between the k-points): 38 s on 16 vCPUs (Intel Xeon).", "r²SCAN single point with independent-particle optics (18 atoms, 60 k-points, 1 k-point for the optics, 25 empty bands): 18 s on 16 vCPUs (Intel Xeon).", "Together these used 34 vCPU-minutes."]}}